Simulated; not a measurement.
{"series": "Core levels after adsorption of compounds of W on bare amorphous InGaZnO₄", "what_changes": "the ligands", "about": "These values are gathered from the members' own records, and the series may have further members that aren't given here. A pair of members is compared in the methods that have both. The methods disagree on it if two put it in opposite orders, each by more than any stated margin, and it's otherwise too close to tell if one is within that margin. Signs are counted likewise. A percentage is null where the mean size is within the margin. Agreement between methods doesn't show that they're right.", "quantities": [{"quantity": "W 4f7/2 binding energy from the clean face's vacuum level, in eV", "methods_and_checks": ["Plane-wave PAW DFT in VASP 6.6.1, as the difference of total energies with and without a core hole, corrected on a surface for the hole's periodic images. Each functional takes the same structure, which r²SCAN+rVV10 in our DFT code relaxed, mostly from a learned potential's proposal. Each element's binding energies are tied to one measured line, so the functionals' agreement on their size shows little, and it's their changes between members that test them. The runs have a frozen core, and on our test molecules r²SCAN's 2p shifts of Al, Si, P and S were on average 6 to 7% larger than all-electron PySCF's, by up to 0.6 eV, and some metals' were off by as large a share or more. A small shift whose initial- and final-state parts nearly cancel can be off by a larger one. A member with unlike atoms of an element gives the sort that its note names. Unless the quantity names an element, that atom can be of another element from one member to the next, as the one that binds comes first. Outside metals each face has its own zero, its vacuum level, so a change of binding energy between faces includes that of their potentials, and spectra wouldn't show it as it stands. Members can differ in their site and coverage, and their own records have the known errors."], "members": [{"member": "WF6", "note": "4f7/2 of W in WF6, bonded to 6 F, and to O of the surface; its own record has a doubt; its sort is unchecked against measurements. Its energy was slow to settle, probably as electrons drifted into a level that the hole pulls down, so every functional's value may include some or all of that transfer. Its values, but for PBEsol's, are from a second start, which stops sooner, with less transfer of electrons, and where a transfer is real the first may be the better.", "r²SCAN": 43.42, "HSE06": 43.96, "PBEsol": 42.7}, {"member": "W(CO)6", "note": "4f7/2 of W in W(CO)6, bonded to 6 C, and to Ga of the surface; its sort is unchecked against measurements", "r²SCAN": 37.98, "HSE06": 37.85, "PBEsol": 37.79}], "agreement": {"margin": 0.1, "all methods": {"on_each_member's_sign": {"agree": 2, "disagree": 0}, "on_each_pair's_order": {"agree": 1, "disagree": 0}}, "HSE06 against r²SCAN": {"on_each_member's_sign": {"agree": 2, "disagree": 0}, "on_each_pair's_order": {"agree": 1, "disagree": 0}, "mean_difference": 0.205, "mean_absolute_difference_as_percent_of_the_mean_size": 0.8, "mean_absolute_difference_in_changes_between_members_as_percent_of_their_mean_size": 12.3}, "PBEsol against r²SCAN": {"on_each_member's_sign": {"agree": 2, "disagree": 0}, "on_each_pair's_order": {"agree": 1, "disagree": 0}, "mean_difference": -0.455, "mean_absolute_difference_as_percent_of_the_mean_size": 1.1, "mean_absolute_difference_in_changes_between_members_as_percent_of_their_mean_size": 9.7}}}, {"quantity": "shift from the substrate's own line, of a surface atom that the species has changed, in eV", "methods_and_checks": ["Plane-wave PAW DFT in VASP 6.6.1, as the difference of total energies with and without a core hole, corrected on a surface for the hole's periodic images. Each functional takes the same structure, which r²SCAN+rVV10 in our DFT code relaxed, mostly from a learned potential's proposal. Each element's binding energies are tied to one measured line, so the functionals' agreement on their size shows little, and it's their changes between members that test them. The runs have a frozen core, and on our test molecules r²SCAN's 2p shifts of Al, Si, P and S were on average 6 to 7% larger than all-electron PySCF's, by up to 0.6 eV, and some metals' were off by as large a share or more. A small shift whose initial- and final-state parts nearly cancel can be off by a larger one. A member with unlike atoms of an element gives the sort that its note names. Unless the quantity names an element, that atom can be of another element from one member to the next, as the one that binds comes first. Outside metals each face has its own zero, its vacuum level, so a change of binding energy between faces includes that of their potentials, and spectra wouldn't show it as it stands. Members can differ in their site and coverage, and their own records have the known errors."], "members": [{"member": "WF6", "note": "2p3/2 of surface Zn bonded to 3 O, and to F of the species; its own record has a doubt; its sort is unchecked against measurements", "r²SCAN": 0.47, "HSE06": 0.5, "PBEsol": 0.43}, {"member": "W(CO)6", "note": "2p3/2 of surface Zn bonded to 3 O, and to O of the species; its sort is unchecked against measurements", "r²SCAN": 0.3, "HSE06": 0.31, "PBEsol": 0.32}], "agreement": {"margin": 0.1, "all methods": {"on_each_member's_sign": {"agree": 2, "disagree": 0}, "on_each_pair's_order": {"agree": 1, "disagree": 0}}, "HSE06 against r²SCAN": {"on_each_member's_sign": {"agree": 2, "disagree": 0}, "on_each_pair's_order": {"agree": 1, "disagree": 0}, "mean_difference": 0.02, "mean_absolute_difference_as_percent_of_the_mean_size": 5.2, "mean_absolute_difference_in_changes_between_members_as_percent_of_their_mean_size": 11.8}, "PBEsol against r²SCAN": {"on_each_member's_sign": {"agree": 2, "disagree": 0}, "on_each_pair's_order": {"agree": 1, "disagree": 0}, "mean_difference": -0.01, "mean_absolute_difference_as_percent_of_the_mean_size": 7.8, "mean_absolute_difference_in_changes_between_members_as_percent_of_their_mean_size": 35.3}}}]}